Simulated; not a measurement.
{"formula": "Cu3Zn", "space_group": "I4/mmm", "property": "plasma frequency and Fermi velocity", "method": {"name": "r²SCAN", "program": "The DFT code and BoltzTraP2 26.3.1", "known_error": "In our tests on 28 metals, its plasma frequencies missed the measured ones by 13% in the median and were mostly too high, most of all in the magnets Fe and FeSn, at 1.7 and 2.6 times the measured."}, "notes": ["BoltzTraP2 interpolated the bands from 1380 irreducible k-points. The sums over the Fermi surface are at 300 K, without spin–orbit coupling. The plasma frequency is Drude's, unscreened. All electrons are taken to have one mean free path λ, which isn't calculated. Correlations that make electrons heavier are left out."], "structure": {"cell": {"a": 3.619, "c": 14.549}, "sites": [["Cu", "4c", 0, 0.5, 0], ["Cu", "4d", 0, 0.5, 0.25], ["Cu", "4e", 0, 0, 0.1233], ["Zn", "4e", 0, 0, 0.3736]], "relaxed_in": "r²SCAN", "starting_structure": "a calculated one from the Alexandria database"}, "values": {"plasma_frequency_eV": 7.98, "rms_fermi_velocity_1e5_m_per_s": 11.2, "resistivity_times_mean_free_path_1e-16_ohm_m2": 8.91, "lowest_plasma_frequency_eV": 7.26, "highest_plasma_frequency_eV": 8.32, "resistivity_times_mean_free_path_along_best_axis_1e-16_ohm_m2": 8.21, "resistivity_times_mean_free_path_along_worst_axis_1e-16_ohm_m2": 10.7}, "ground_state": {"method": "r²SCAN", "program": "dft", "energy_above_hull_meV_per_atom": 0, "magnetic_order": "none"}, "notes_on_the_results": {"notes": ["The plasma frequency is 8.32 eV in the ab plane and 7.26 along c, with a root mean square of 7.98. On their own k-mesh, these sums have 0.23 states per eV and atom at the Fermi level.", "The resistivity times λ is 8.21 × 10⁻¹⁶ Ω m² in the ab plane and 10.7 along c, with a harmonic mean of 8.91."]}, "run_times": {"this_property": ["r²SCAN single point with band energies, 2 runs (8 atoms, 512 k-points): 11 s (bands at 87 k-points) and 25 s (bands at 212 k-points) on 4 vCPUs (AMD EPYC).", "r²SCAN single point with band energies, 6 runs (8 atoms, 512 k-points): from 7 s (bands at 320 k-points) to 14 s (bands at 690 k-points) on 16 vCPUs (AMD EPYC), summing to 65 s.", "BoltzTraP2, band interpolation and Boltzmann transport, 4 runs (8 atoms, 5 bands): from 13 s (87 irreducible k-points) to 24 s (1,380 irreducible k-points) on 4 vCPUs, summing to 63 s.", "Together these used 24 vCPU-minutes."]}}